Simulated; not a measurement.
{"formula": "C3F4", "space_group": "Pbcn", "property": "Bader charges", "method": {"name": "r²SCAN+rVV10, with Bader's analysis of the density", "program": "our DFT code", "known_error": "In our tests on over 100 crystals, our DFT code's and VASP's mean charges of an element differed by 0.01 e in the median, and by about 0.3 e at most, in perchlorates, where our DFT code's match a calculation with all the electrons."}, "notes": ["Sites are numbered by element in the order of the structure's list, and are given only where an element's atoms differ by 0.05 e or more.", "A Bader charge is not an oxidation state: in a salt it's usually smaller, and in an alloy it also counts how the atoms share the space.", "Our own script averages the atoms' charges, and gives any maximum of the density on a bond between two like atoms of a non-metal or metalloid to those atoms.", "The remaining notes are on the crystal's structure and ground state.", "A real form can lie above another if it is made at high pressure or temperature. DFT can also misrank two forms, as r²SCAN puts rutile above anatase, and hcp Co above bcc.", "In a crystal of molecules, the gap in r²SCAN+rVV10 was typically 35 to 45% narrower than by G₀W₀ in our tests."], "values": {"mean_charges_e": {"C": 0.89, "F": -0.67}, "charges_of_unlike_sites_e": {"C1": 1.27, "C2": 0.71}, "mean_basin_volumes_Å3": {"C": 7.5, "F": 14.2}}, "structure": {"cell": {"a": 7.969, "b": 4.954, "c": 8.04}, "sites": [["C", "4c", 0, 0.0842, 0.25], ["C", "8d", 0.0579, 0.346, 0.1927], ["F", "8d", 0.0953, 0.086, 0.8455], ["F", "8d", 0.1574, 0.4776, 0.0929]], "relaxed_in": "r²SCAN+rVV10", "starting_structure": "a measured one from the Crystallography Open Database"}, "ground_state": {"method": "r²SCAN+rVV10", "program": "our DFT code", "energy_above_hull_meV_per_atom": 649, "magnetic_order": "none"}, "notes_on_the_results": {"notes": ["The remaining notes are on the crystal's structure and ground state.", "Its volume ends 10% smaller than in the measured structure from which it began. The calculation leaves out thermal and zero-point expansion.", "Another structure of this formula, a measured one (COD 7150448) in space group P2_1/c, made of separate C₆F₈ molecules, lies 299 meV per atom below the crystal."]}, "run_times": {"this_property": ["Our DFT code, r²SCAN+rVV10 single point with Bader charges (28 atoms, 128 k-points): 35 s on 16 vCPUs (Intel Xeon)."]}}